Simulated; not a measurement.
{"formula": "Ca2MgNi2", "space_group": "Immm", "property": "surface energy and work function", "of": {"face": "(0 1 1)", "terminations": ["Mg, with CaNi at 1.41 Å beneath it as cut", "CaNi, with CaNi at 1.95 Å beneath it as cut"]}, "method": {"name": "r²SCAN on a slab", "program": "dft", "known_error": "In our r²SCAN tests, work functions were 0.2 eV too low on average and up to 0.7 (37 faces of 16 crystals), and five elements' mean surface energies within 21% of measurement; compounds' are untested."}, "notes": ["The slab has no spin, so any moment that Ni would take up at the face is left out.", "The surface stress is rough: in our test on one face of a metal, it went from 0.8 to 1.9 N/m with the mesh and the thickness.", "The cut breaks 18.2 Ca–Mg (3.34 to 3.37 Å), 9.1 Ca–Ca (3.61 Å), 9.1 Ca–Ni (3.12 Å) and 9.1 Mg–Ni (2.66 Å) bonds per nm², for the two new faces together.", "The slab's two sides differ, so its energy and stress are their means, and any pair of numbers is in the order of the terminations.", "The slab is bare and stoichiometric. A learned potential (PET-OMat) chose its cut and starting positions, from which r²SCAN relaxed it, with its middle held. A reconstruction may have been missed, and no other thickness was tried."], "values": {"mean_surface_energy_J_per_m2": 0.9, "work_function_eV": [3.28, 2.95], "mean_tensile_surface_stress_averaged_over_directions_N_per_m": 0.6, "outer_atoms_move_out_from_slab_middle_A": [{"Mg": -0.01}, {"Ca": 0.07, "Ni": -0.37}]}, "structure": {"cell": {"a": 4.168, "b": 5.65, "c": 8.873}, "sites": [["Ca", "4i", 0, 0, 0.2982], ["Mg", "2b", 0, 0.5, 0.5], ["Ni", "4g", 0, 0.2927, 0]], "relaxed_in": "r²SCAN", "starting_structure": "a calculated one from the Open Quantum Materials Database", "slab": {"atoms": 15, "thickness_A": 14.3, "surface_cell": {"a": 4.17, "b": 5.66, "gamma": 68.4}}}, "ground_state": {"method": "r²SCAN", "program": "dft", "energy_above_hull_meV_per_atom": 39, "magnetic_order": "none"}, "notes_on_the_results": {"notes": ["Another cut of this face gives 0.87 J/m²."]}, "run_times": {"this_property": ["The learned potential PET-OMat, first guess at the structure, which DFT may not use (5 atoms): 10 s on 4 vCPUs (AMD EPYC).", "The learned potential PET-OMat, screening and relaxations of candidate slabs, 3 runs (at most 112 atoms): from 55 s (1 face) to 2.9 min (13 faces) on 16 vCPUs (Intel Xeon), summing to 4.9 min.", "r²SCAN relaxation in a fixed cell, 5 runs (cell with vacuum): from 16 s (20 atoms, 63 k-points, 3 steps) to 2.4 min (40 atoms, 28 k-points, 5 steps) on 16 vCPUs, summing to 4.7 min.", "r²SCAN single point, 8 runs: from 26 s (15 atoms, 169 k-points, cell with vacuum) to 1.8 min (40 atoms, 60 k-points, cell with vacuum) on 16 vCPUs, summing to 7.0 min.", "r²SCAN single point, 2 runs (5 atoms): 22 s (1,800 k-points) and 44 s (1,950 k-points) on 4 vCPUs (AMD EPYC).", "Together these used 4.5 vCPU-hours.", "These runs were for 5 cuts of its faces together."]}}